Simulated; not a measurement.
{"formula": "CeCoGe3", "space_group": "I4mm", "property": "a calculation that gave no result", "of": {"calculation": "magnetocrystalline anisotropy", "settings": {"functional": "r2SCAN", "self-consistent": false}}, "method": {"name": "magnetocrystalline anisotropy, for the crystal as relaxed in r²SCAN", "program": "dft"}, "notes": ["The remaining notes are on the crystal's structure and ground state.", "r²SCAN leaves the 4f electron of trivalent Ce at the Fermi level, which can make an insulator a metal. A partly filled 4f shell has several states in r²SCAN, and a calculation can end in one that is up to 0.1 eV per atom above the lowest.", "r²SCAN can give a metal moments that are too large, or that the real one lacks, and can choose the wrong order."], "structure": {"cell": {"a": 4.298, "c": 9.782}, "sites": [["Ce", "2a", 0, 0, 0], ["Co", "2a", 0, 0, 0.333], ["Ge", "2a", 0, 0, 0.5658], ["Ge", "4b", 0, 0.5, 0.2401]], "relaxed_in": "r²SCAN", "starting_structure": "a measured one from the Crystallography Open Database"}, "ground_state": {"method": "r²SCAN", "program": "dft", "energy_above_hull_meV_per_atom": 0, "magnetic_order": "antiferromagnetic"}, "notes_on_the_results": {"notes": ["The anisotropy is not settled, since the spins' response to spin–orbit coupling could not be solved."]}, "run_times": {"this_calculation": ["r²SCAN single point with force-theorem magnetic anisotropy, stopped by an error (10 atoms, 240 k-points, spin-polarised): 2.7 min on 16 vCPUs (AMD EPYC)."]}}